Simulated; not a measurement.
{"formula": "Tl2U3TiO12", "space_group": "R-3m", "property": "effective masses", "method": {"name": "r²SCAN without spin–orbit coupling or phonons, as the bare bands' conductivity masses, averaged over each edge's carriers at 300 K", "program": "The DFT code and BoltzTraP2 26.3.1"}, "notes": ["A carrier's mass is the harmonic mean over directions.", "The distance to the next band is the least at one k-point, among the states within 0.1 eV of the edge.", "A density-of-states mass gives the effective density of states at 300 K, and can lie under the conductivity mass where a band isn't parabolic.", "In reality an actinide's 5f bands are much changed by spin–orbit coupling and by correlation, which are left out, so the figures for any edge that is made of them are only a rough guide.", "Coordinates of k are in the reciprocal axes of the conventional cell.", "The remaining notes are on the crystal's structure and ground state.", "Where empty 5f levels set the gap, that in r²SCAN can be far narrower than a hybrid functional's, and we haven't tested it against measurement.", "With spin–orbit coupling a gap in r²SCAN is usually too narrow, so it needn't be nearer the real one than the gap without."], "caution": "Some of these results are doubtful; see the notes after them.", "values": {"electron_mass_mₑ": 11, "electron_masses_by_direction_mₑ": {"in the ab plane": 9.8, "along c": 15}, "electron_density_of_states_mass_mₑ": 6.9, "effective_density_of_conduction_states_at_300_K_per_cm3": 4.6e+20, "conduction_bottom_at": "zone-boundary point k = (0, 0, 1.5)", "distance_to_the_next_conduction_band_eV": 0.06, "hole_mass_mₑ": 2.9, "hole_masses_by_direction_mₑ": {"in the ab plane": 5.8, "along c": 1.4}, "hole_density_of_states_mass_mₑ": 8.3, "effective_density_of_valence_states_at_300_K_per_cm3": 6e+20, "valence_top_at": "near k = (0.29, 0, 0.01)", "distance_to_the_next_valence_band_eV": 0.12}, "structure": {"cell": {"a": 7.885, "c": 17.843}, "sites": [["Tl", "6c", 0, 0, 0.3394], ["U", "9d", 0.5, 0, 0.5], ["Ti", "3a", 0, 0, 0], ["O", "18h", 0.1184, 0.8816, 0.9387], ["O", "18h", 0.1232, 0.8768, 0.1985]], "relaxed_in": "r²SCAN", "starting_structure": "a calculated one from the Alexandria database"}, "ground_state": {"method": "r²SCAN", "program": "dft", "energy_above_hull_meV_per_atom": 62, "magnetic_order": "none"}, "notes_on_the_results": {"notes": ["With spin–orbit coupling the valence top is at Γ, so the holes' masses may differ from these."], "on_the_method": {"known_error": "We have no test on bands as narrow as its electrons', whose masses depend strongly on the functional, and whose real carriers often hop as small polarons."}}, "run_times": {"this_property": ["r²SCAN single point with band energies, 2 runs (18 atoms, 3×3×3 k-mesh): 11 s (bands at 1 k-point) and 24 s (bands at 31 k-points) on 4 vCPUs (Intel Xeon).", "r²SCAN single point with band energies, 3 runs (18 atoms, 3×3×3 k-mesh): from 14 s (bands at 171 k-points) to 22 s (bands at 320 k-points) on 16 vCPUs (Intel Xeon), summing to 57 s.", "BoltzTraP2, band interpolation and Boltzmann transport (18 atoms, 11 bands, 162 irreducible k-points): 8 s on 4 vCPUs (Intel Xeon).", "Together these used 18 vCPU-minutes."]}}